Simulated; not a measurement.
{"formula": "Sr2IrO4", "space_group": "I4_1/acd", "property": "vacancy", "of": {"defect": "Ir vacancy", "charge": 0}, "method": {"name": "r²SCAN supercell, relaxed in a fixed cell", "program": "dft", "known_error": "In 25 pure metals the vacancy's energy was 0.3 eV from the measured one on average and up to 1.1 eV off; no alloy or metallic compound was checked, and of magnetic compounds only two oxides, whose O vacancies were 0.3 and 0.9 eV too high."}, "notes": ["It is in a ferromagnetic supercell of 112 atoms that repeats every 10.9 Å.", "In the compound the chemical potential of Ir is at most its element's, and wherever it is lower, the vacancy costs less by as much.", "The values leave out spin–orbit coupling.", "The remaining notes are on the crystal's structure and ground state.", "Without a U, r²SCAN can turn an insulating oxide or halide with moments into a metal.", "The magnetic orders were compared without spin–orbit coupling, which is strong on Ir, and can change which is lowest.", "r²SCAN can give a metal moments that are too large, or that the real one lacks, and can choose the wrong order."], "caution": "The crystal's structure or ground state is in some doubt; see the notes after the results.", "structure": {"origin_choice": 2, "cell": {"a": 5.475, "c": 25.923}, "sites": [["Sr", "16d", 0, 0.25, 0.0504], ["Ir", "8a", 0, 0.25, 0.375], ["O", "16d", 0, 0.25, 0.2952], ["O", "16f", 0.1963, 0.4463, 0.125]], "relaxed_in": "r²SCAN", "starting_structure": "a measured one from the Crystallography Open Database"}, "values": {"formation_energy_with_its_atom_put_in_its_element_eV": 1.3, "the_same_with_no_atom_moved_eV": 4.49, "element_as": "fcc Ir (space group Fm-3m)", "change_of_net_moment_muB": 3.5}, "ground_state": {"method": "r²SCAN", "program": "dft", "energy_above_hull_meV_per_atom": 7, "magnetic_order": "ferromagnetic", "kind_of_order_is_decided_in_this_method": false}, "notes_on_the_results": {"notes": ["Relaxing moves the nearest atoms: 6 O by 0.07 to 0.33 Å outwards.", "A learned potential (PET-OMat) gave DFT its first guess, and found no other low minimum by pushing the atoms around this vacancy. From the undistorted crystal, DFT reached the same energy.", "The remaining notes are on the crystal's structure and ground state.", "The magnetic order is undecided, since the lowest states are too close to rank with confidence.", "The Ir ions lie on a symmetry axis and, by a rough count from the net moment, may have their d level partly filled. Uniform strains that split it led to no clearly lower state, but no run started from a Jahn–Teller distortion that alternates from ion to ion. So r²SCAN could have missed a gap that needs such a distortion, or an order of the orbitals or charges.", "The ground state's Fermi level lies about 0.7 eV below a gap of about 0.8 eV, with 4 holes between them for every 28 atoms.", "Spin–orbit coupling takes the ground state's largest spin moment from 0.46 to 0.09 μB."]}, "run_times": {"this_property": ["Choice of a supercell: 1 s on 16 vCPUs (AMD EPYC).", "The learned potential PET-OMat, relaxations of a supercell with a vacancy (111 atoms, 1 defect position): 2.2 min on 16 vCPUs (AMD EPYC).", "r²SCAN relaxation in a fixed cell, 3 runs (12 k-points, spin-polarised): from 5.1 min (111 atoms, 7 steps) to 7.0 min (111 atoms, 8 steps) on 16 vCPUs (AMD EPYC), summing to 18 min.", "r²SCAN single point, 2 runs (spin-polarised): 78 s (28 atoms, 384 k-points) and 3.8 min (111 atoms, 12 k-points) on 16 vCPUs (AMD EPYC).", "r²SCAN single point (28 atoms, 48 k-points, spin-polarised): 46 s on 4 vCPUs (AMD EPYC).", "r²SCAN single point (111 atoms, 96 k-points, spin-polarised): 11 min on 32 vCPUs (AMD EPYC).", "Together these used 12 vCPU-hours.", "Its runs, timed or not, include those on the perfect crystal, but not any shared ones behind its element's energy."]}}